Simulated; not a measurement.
{"formula": "VRh4Al5", "space_group": "P4/mmm", "property": "Bader charges", "method": {"name": "r²SCAN, with Bader's analysis of the density", "program": "our DFT code", "known_error": "In our tests on over 100 crystals, our DFT code's and VASP's mean charges of an element differed by 0.01 e in the median, and by about 0.3 e at most, in perchlorates, where our DFT code's match a calculation with all the electrons."}, "notes": ["Sites are numbered by element in the order of the structure's list, and are given only where an element's atoms differ by 0.05 e or more.", "A Bader charge is not an oxidation state: in a salt it's usually smaller, and in an alloy it also counts how the atoms share the space.", "Our own script averages the atoms' charges, and gives any maximum of the density on a bond between two like atoms of a non-metal or metalloid to those atoms.", "Electrons between the atoms, as in an electride, count as an atom's unless the density has a maximum there."], "caution": "The crystal's structure or ground state is in some doubt; see the notes after the results.", "structure": {"cell": {"a": 2.981, "c": 15.179}, "sites": [["V", "1a", 0, 0, 0], ["Rh", "2g", 0, 0, 0.2056], ["Rh", "2g", 0, 0, 0.4021], ["Al", "1d", 0.5, 0.5, 0.5], ["Al", "2h", 0.5, 0.5, 0.1079], ["Al", "2h", 0.5, 0.5, 0.3032]], "relaxed_in": "r²SCAN", "starting_structure": "a calculated one from the Alexandria database"}, "values": {"mean_charges_e": {"V": 0.05, "Rh": -2.17, "Al": 1.72}, "charges_of_unlike_sites_e": {"Rh1": -2.26, "Rh2": -2.08, "Al1": 2.09, "Al2": 1.18, "Al3": 2.09}, "mean_basin_volumes_Å3": {"V": 14.5, "Rh": 21.9, "Al": 6.6}}, "ground_state": {"method": "r²SCAN", "program": "our DFT code", "energy_above_hull_meV_per_atom": 31, "magnetic_order": "antiferromagnetic"}, "notes_on_the_results": {"notes": ["The remaining notes are on the crystal's structure and ground state.", "Only some starts reach its moments, and DFT often gives such a metal moments that the real one lacks, so this one's may not be real."]}, "run_times": {"this_property": ["Our DFT code, r²SCAN single point with Bader charges (20 atoms, 576 k-points, spin-polarised): 37 s on 16 vCPUs (AMD EPYC)."]}}